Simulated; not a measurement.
{"formula": "BaCu2GeS4", "space_group": "P3_121", "property": "Seebeck coefficient against doping and temperature", "of": {"carriers": "holes"}, "method": {"name": "Boltzmann equation at a constant relaxation time, on r²SCAN's bands with spin–orbit coupling", "program": "The DFT code and BoltzTraP2 26.3.1", "known_error": "In our only tests with gaps over 1 eV in r²SCAN, on three oxides and TiCoSb, whose gaps reach 2.2 eV, it fell short of all 14 measured coefficients, typically by a third. Our checks add no k-points between the lines that a note describes, so a value can occasionally be off by several times what they show, above all where many bands cross near an edge, as in a supercell."}, "notes": ["Each mass is that of one parabolic band with as many holes and the same conductivity or Seebeck coefficient.", "The values without an axis are for grains of all orientations side by side.", "While one sign of carrier conducts, the coefficient depends on how the relaxation time changes with energy, and not on its length. The second set of values has scattering in proportion to the density of states, which in doped crystals missed measurements by more, nearly always falling short, and sometimes had the wrong sign.", "The highest power factor is sought among the dopings of 10¹⁷ to 10²¹ per cm³ that give the coefficient the carriers' own sign, and leave the Fermi level within 0.5 eV of the gap.", "Doping only moves the Fermi level in the static crystal's bands, which is crude at 10²¹ per cm³. Phonon drag and polarons are left out, and whether the crystal can be so doped or so heated isn't calculated.", "The remaining notes are on the crystal's structure and ground state.", "A measured crystal that otherwise matches it is reported with a distortion to a lower symmetry, which the calculated one lacks.", "r²SCAN puts Cu's and Ag's filled d levels too high, so such a compound's gap is typically 0.6 to 1.1 eV too narrow, and can close."], "structure": {"cell": {"a": 6.229, "c": 15.446}, "sites": [["Ba", "3a", 0.4318, 0, "1/3"], ["Cu", "6c", 0.0684, 0.4218, 0.4221], ["Ge", "3b", 0.2886, 0, "5/6"], ["S", "6c", 0.0461, 0.5306, 0.0528], ["S", "6c", 0.0944, 0.7632, 0.498]], "relaxed_in": "r²SCAN", "starting_structure": "a measured one from the Crystallography Open Database"}, "values": {"net_doping_per_cm3": [1e+18, 1e+19, 1e+20, 1e+21], "seebeck_coefficient_microvolt_per_K": {"300 K": [523, 328, 154, 56], "600 K": [639, 442, 252, 107], "900 K": [713, 517, 323, 151]}, "seebeck_coefficient_with_scattering_by_density_of_states_microvolt_per_K": {"300 K": [431, 241, 92, -33], "600 K": [552, 355, 167, 6], "900 K": [615, 427, 232, 54]}, "seebeck_coefficient_by_axis_microvolt_per_K": {"a": {"300 K": [524, 330, 154, 43], "600 K": [633, 436, 245, 94], "900 K": [702, 506, 311, 137]}, "c": {"300 K": [510, 317, 155, null], "600 K": [null, null, null, null], "900 K": [null, null, null, null]}}, "conductivity_over_relaxation_time_1e18_per_ohm_m_s": {"300 K": [0.023, 0.23, 2.0, 11], "600 K": [0.015, 0.15, 1.4, 8.5], "900 K": [0.0092, 0.092, 0.88, 6.5]}, "conductivity_over_relaxation_time_by_axis_1e18_per_ohm_m_s": {"a": {"300 K": [0.03, 0.3, 2.7, 13], "600 K": [0.019, 0.19, 1.8, 10], "900 K": [0.011, 0.11, 1.1, 7.7]}, "c": {"300 K": [0.0085, 0.082, 0.68, null], "600 K": [null, null, null, null], "900 K": [null, null, null, null]}}, "undoped_seebeck_coefficient_microvolt_per_K": {"900 K": -566}, "undoped_seebeck_coefficient_with_scattering_by_density_of_states_microvolt_per_K": {"900 K": -737}, "undoped_seebeck_coefficient_by_axis_microvolt_per_K": {"a": {"900 K": -486}, "c": {"900 K": -751}}, "undoped_conductivity_over_relaxation_time_1e18_per_ohm_m_s": {"900 K": 0.00083}, "undoped_conductivity_over_relaxation_time_by_axis_1e18_per_ohm_m_s": {"a": {"900 K": 0.00086}, "c": {"900 K": 0.00076}}, "undoped_carriers_of_each_sign_per_cm3": {"900 K": 1.8e+16}, "fermi_level_below_the_valence_band_top_eV": {"300 K": [-0.09, -0.03, 0.05, 0.19], "600 K": [-0.25, -0.14, -0.01, 0.15], "900 K": [-0.46, -0.28, -0.1, 0.1]}, "conductivity_mass_in_electron_masses": {"300 K": [1.2, 1.2, 1.4, 2.7], "600 K": [1.9, 1.9, 2.1, 3.3], "900 K": [3.1, 3.1, 3.2, 4.3]}, "seebeck_mass_in_electron_masses": {"300 K": [1.3, 1.3, 1.4, 1.9], "600 K": [1.5, 1.6, 1.6, 2.0], "900 K": [1.9, 1.9, 1.9, 2.1]}, "highest_power_factor_over_relaxation_time_1e10_W_per_m_K2_s": {"300 K": 4.8, "600 K": 11, "900 K": 15}, "doping_at_that_power_factor_per_cm3": {"300 K": 1e+20, "600 K": 4e+20, "900 K": 7e+20}, "seebeck_coefficient_at_that_power_factor_microvolt_per_K": {"300 K": 152, "600 K": 157, "900 K": 171}, "gap_of_these_bands_eV": 1.43}, "ground_state": {"method": "r²SCAN", "program": "dft", "energy_above_hull_meV_per_atom": 0, "magnetic_order": "none"}, "notes_on_the_results": {"notes": ["The bands have a gap of 1.43 eV, against a gap of 1.46 eV without spin–orbit coupling.", "The sums count the calculated bands' states within 1.2 eV of the band edges, with BoltzTraP2's limit on the Fermi function's argument (fd._FD_XMAX) set to 60. For the second set, our script finds the mean squared velocity at each energy in bins of 0.005 meV, on up to eight randomly shifted k-meshes.", "BoltzTraP2 interpolated the bands from 271 k-points that symmetry leaves distinct, and misses further points near the edges by about 2 meV. The crystal's lattice planes lie up to 15.4 Å apart, so each k-point near a band edge was put on a line of 16 across the zone, at right angles to those planes. As a check, the sums were repeated with lines of half as many, and with a Fourier series that is smoother from one line to the next, each time with other random shifts. That changes the given tables of Seebeck coefficients and conductivities by 4% or less, with a coefficient's size taken as at least 86 μV/K and at most 500. Any that it changes by over 5%, or doesn't give, is null, as is an axis's coefficient wherever its conductivity is. So is any mass or power factor that rests on one, or itself changes by over 10%, or whose best doping isn't settled.", "At 900 K and light doping, the undoped crystal's own electrons and holes shrink the second set's values. Those values then hang on the gap.", "The undoped values hang on the gap, and the coefficient above all on the assumption that electrons and holes have the same relaxation time. At 900 K they hold only for a perfect crystal, since a real one's defects can outnumber so few carriers. At 300 and 600 K so few carriers cross the gap that they aren't given.", "The remaining notes are on the crystal's structure and ground state.", "The crystal's relaxation began in space group P3_1 with 24 atoms in the primitive cell, and ended within 0.03 Å of the higher symmetry of space group P3_121."]}, "run_times": {"this_property": ["r²SCAN+SOC single point with band energies, 3 runs (24 atoms, 36 k-points): from 27 s (bands at 14 k-points) to 67 s (bands at 62 k-points) on 16 vCPUs, summing to 2.6 min.", "r²SCAN+SOC single point with band energies, 2 runs (24 atoms, 36 k-points, bands at 108 k-points): 8.2 to 35 min each on 16 vCPUs (Intel Xeon).", "BoltzTraP2, band interpolation and Boltzmann transport, 3 runs (24 atoms, 36 bands): from 19 s (139 irreducible k-points) to 28 s (271 irreducible k-points) on 4 vCPUs (AMD EPYC), summing to 69 s.", "Together these used 12 vCPU-hours."]}}